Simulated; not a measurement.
{"formula": "Ba4MnSn3O12", "space_group": "Im-3m", "property": "relaxed structure and formation energy", "method": {"name": "r²SCAN+U (U = 1.7 eV on Mn)", "program": "dft", "known_error": "On oxides and halides with a U in our tests, it missed measured formation enthalpies by 0.03 eV per atom and volumes by 1% on average. Its competing phases and elements may have used any of our builds. Put on one zero, their energies agreed within 0.13 meV per atom in nine of ten, but about one magnetic run in fifty ended in another state."}, "notes": ["A learned potential took the relaxation's first steps, and DFT finished it. No distortion of lower symmetry was looked for, except any that an order of spins or orbitals brings, so the crystal may be unstable against one.", "The values with spin–orbit coupling rest on a further run, with no atom moved and the spins started along c. All the others leave it out.", "The hull is built from a list of measured and predicted phases of these elements, in the same method. Most of those were relaxed by a learned potential and then loosely by DFT, which in a few left the potential's cell as it was.", "The energies of the metals with a U, and of O₂, F₂ and Cl₂, each have a shift that is fitted to measured formation enthalpies.", "A label such as O1 counts that element's sites, in the structure's order.", "The formation energy is relative to bcc Ba, Mn's fitted energy, grey Sn and O₂'s fitted energy.", "Our list of phases has no other structure of this formula, so none was compared.", "In our tests on oxides, the gap in r²SCAN with a U missed measured ones by 0.5 eV on average, and was about as often too wide as too narrow.", "r²SCAN+U can choose the wrong magnetic order, or give one to a crystal that really has none."], "caution": "Some of these results are doubtful; see the notes after them.", "structure": {"cell": {"a": 8.154}, "sites": [["Ba", "8c", 0.25, 0.25, 0.25], ["Mn", "2a", 0, 0, 0], ["Sn", "6b", 0, 0.5, 0.5], ["O", "12d", 0.25, 0, 0.5], ["O", "12e", 0.2413, 0, 0]], "relaxed_in": "r²SCAN+U (U = 1.7 eV on Mn)", "before_relaxation": {"source": "a calculated one from the Alexandria database", "space_group": "Im-3m", "cell": {"a": 8.273}, "sites": [["Ba", "8c", 0.25, 0.25, 0.25], ["Mn", "2a", 0, 0, 0], ["Sn", "6b", 0, 0.5, 0.5], ["O", "12d", 0.25, 0, 0.5], ["O", "12e", 0.2425, 0, 0]]}}, "values": {"formation_energy_eV_per_atom": -2.507, "energy_above_hull_meV_per_atom": 41, "band_gap_eV": 1.61, "density_g_per_cm3": 7.06, "volume_Å3_per_atom": 13.55, "magnetic_order": "ferromagnetic", "kind_of_order_is_decided_in_this_method": false, "net_moment_μB_per_formula_unit": 3.0, "formation_energy_with_spin_orbit_eV_per_atom": -2.503, "band_gap_with_spin_orbit_eV": 1.6, "dimensions_of_bonding": 3, "is_polar": false, "nearest_neighbours_Å": {"Mn–O": 1.97, "Sn–O": 2.04, "Ba–O": 2.88}, "neighbours": {"Ba": "12 O at 2.88 Å [BaO₁₂ cuboctahedron]", "Mn": "6 O at 1.97 Å [MnO₆ octahedron]", "Sn": "6 O (4 at 2.04 and 2 at 2.11 Å) [SnO₆ octahedron]", "O1": "2 Sn at 2.04 Å (180° apart) and 4 Ba at 2.88 Å", "O2": "1 Mn at 1.97 Å, 1 Sn at 2.11 Å (Mn–O–Sn 180°) and 4 Ba at 2.88 Å"}, "shortest_distances_of_other_pairs_Å": {"Ba–Mn": 3.53, "Ba–Sn": 3.53}, "lowest_mixture_of_other_formulas": [{"formula": "BaSnO3", "space_group": "Pm-3m", "share_of_atoms": 0.75, "formation_energy_eV_per_atom": -2.552, "structure_is_from": "the Materials Project"}, {"formula": "BaMnO3", "space_group": "P6_3mc", "share_of_atoms": 0.25, "formation_energy_eV_per_atom": -2.539, "structure_is_from": "the Materials Project"}], "energy_above_that_mixture_meV_per_atom": 41}, "notes_on_the_results": {"notes": ["Another state ties with parallel spins, which are shown by convention.", "Through its 12 O, Ba shares faces with 6 Ba, 2 Mn and 6 Sn, and corners with 12 Ba. Through its 6 O, Mn shares faces with 8 Ba, and corners with 6 Sn. Through its 6 O, Sn shares faces with 8 Ba, and corners with 2 Mn and 4 Sn (Sn–O–Sn 180°).", "The magnetic order is undecided, since the lowest states are too close to rank with confidence. The spins lie 7.1 Å or more apart and hardly couple, so they would be paramagnetic at all but the lowest temperatures.", "The gap depends on the order: in r²SCAN+U and on the same k-points, another state, with opposed spins and no net moment, has a gap that is 0.14 eV wider.", "Occupations of the d shells' natural orbitals, out of 1 for each spin, with U = 1.7 eV on Mn: Mn, majority 0.99 × 3, 0.49 × 2 and minority 0.29 × 2, 0.13 × 3.", "Whether the band gap is direct is left open, since the calculated cell is nearly 4 copies of a smaller one, whose bands it folds together."]}, "run_times": {"relaxation_and_ground_state": ["The learned potential PET-OMat, first guess at the structure, which DFT may not use (20 atoms): 11 s on 4 vCPUs (AMD EPYC).", "r²SCAN+U single point, 5 runs (spin-polarised): from 14 s (20 atoms, 32 k-points, light settings) to 32 s (40 atoms, 16 k-points, light settings) on 4 vCPUs (AMD EPYC), summing to 1.8 min.", "r²SCAN+U single point (40 atoms, 108 k-points, spin-polarised): 30 s on 16 vCPUs (AMD EPYC).", "r²SCAN+U relaxation (20 atoms, 32 k-points, spin-polarised, 5 steps): 36 s on 4 vCPUs (AMD EPYC).", "r²SCAN+U single point (20 atoms, 32 k-points, light settings): 8 s on 4 vCPUs (AMD EPYC).", "r²SCAN+U single point with band energies, 2 runs (20 atoms, 6×6×6 k-mesh, spin-polarised): 13 s (bands at 20 k-points) and 13 s (bands at 16 k-points) on 16 vCPUs (AMD EPYC).", "r²SCAN+U single point with band energies (20 atoms, 3×3×3 k-mesh, bands at 8 k-points, spin-polarised): 16 s on 4 vCPUs (AMD EPYC).", "r²SCAN+U+SOC single point with band energies (20 atoms, 3×3×3 k-mesh, bands at 8 k-points): 53 s on 16 vCPUs (AMD EPYC).", "Together these used 41 vCPU-minutes."]}}